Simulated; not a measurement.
{"formula": "Rb5CuSb2", "space_group": "R-3m", "property": "relaxed structure and formation energy", "method": {"name": "r²SCAN+rVV10", "program": "dft"}, "notes": ["A learned potential took the relaxation's first steps, and DFT finished it. No distortion of lower symmetry was looked for, except any that an order of spins or orbitals brings, so the crystal may be unstable against one.", "The values with spin–orbit coupling rest on a further run, with no atom moved. All the others leave it out.", "The hull is built from a list of measured and predicted phases of these elements, in the same method. Most of those were relaxed by a learned potential and then loosely by DFT, which in a few left the potential's cell as it was.", "In our tests the cohesive energies of 22 transition metals missed by 0.4 eV per atom on average, and a compound carries its elements' errors in proportion.", "A label such as Rb1 counts that element's sites, in the structure's order.", "The formation energy is relative to bcc Rb, fcc Cu and rhombohedral Sb.", "Our list of phases has no other structure of this formula, so none was compared.", "Without spin–orbit coupling, a narrow gap in r²SCAN+rVV10 of a compound of Sb, Te, Hg or Tl can be too wide as well as too narrow."], "structure": {"cell": {"a": 6.135, "c": 28.581}, "sites": [["Rb", "3a", 0, 0, 0], ["Rb", "6c", 0, 0, 0.1398], ["Rb", "6c", 0, 0, 0.2838], ["Cu", "3b", 0, 0, 0.5], ["Sb", "6c", 0, 0, 0.4134]], "relaxed_in": "r²SCAN+rVV10", "before_relaxation": {"source": "a calculated one from the Open Quantum Materials Database", "space_group": "R-3m", "cell": {"a": 6.227, "c": 29.118}, "sites": [["Rb", "3a", 0, 0, 0], ["Rb", "6c", 0, 0, 0.137], ["Rb", "6c", 0, 0, 0.283], ["Cu", "3b", 0, 0, 0.5], ["Sb", "6c", 0, 0, 0.4135]]}}, "values": {"formation_energy_eV_per_atom": -0.463, "energy_above_hull_meV_per_atom": 1, "cohesive_energy_eV_per_atom": 2.2, "band_gap_eV": 1.18, "gap_is_direct": false, "least_direct_gap_eV": 1.38, "density_g_per_cm3": 3.93, "volume_Å3_per_atom": 38.81, "magnetic_order": "none", "formation_energy_with_spin_orbit_eV_per_atom": -0.463, "band_gap_with_spin_orbit_eV": 1.13, "least_direct_gap_with_spin_orbit_eV": 1.26, "dimensions_of_bonding": 3, "is_polar": false, "nearest_neighbours_Å": {"Cu–Sb": 2.48, "Rb–Cu": 3.62, "Rb–Sb": 3.65, "Rb–Rb": 3.81}, "neighbours": {"Rb1": "8 Rb (6 at 3.81 and 2 at 4.00 Å) and 6 Sb at 4.22 Å", "Rb2": "3 Cu at 3.62 Å, 8 Rb at 3.86 to 4.38 Å and 3 Sb at 3.93 Å", "Rb3": "4 Sb (3 at 3.65 and 1 at 3.70 Å) and 7 Rb (3 at 3.81, 1 at 4.12 and 3 at 4.38 Å)", "Cu": "2 Sb at 2.48 Å (180° apart) and 6 Rb at 3.62 Å", "Sb": "1 Cu at 2.48 Å and 10 Rb at 3.65 to 4.22 Å [3 more Rb at 4.80 Å]"}, "lowest_mixture_of_other_formulas": [{"formula": "Rb3Sb", "space_group": "Fm-3m", "share_of_atoms": 0.5, "formation_energy_eV_per_atom": -0.517, "structure_is_from": "the Materials Project"}, {"formula": "Rb2Sb", "space_group": "Pnma", "share_of_atoms": 0.375, "formation_energy_eV_per_atom": -0.549, "structure_is_by_analogy": true}, {"formula": "Cu", "share_of_atoms": 0.125}], "energy_above_that_mixture_meV_per_atom": 1}, "notes_on_the_results": {"notes": ["The relaxed crystal is itself among the listed phases, one built by analogy with a form of K₅CuSb₂.", "No moments survive from a start with parallel spins.", "The band gap is indirect, from the zone-boundary point k = (0.5, 0, 0.5) to Γ. The least direct gap lies at Γ. Here k is in the reciprocal axes of the conventional cell."], "on_the_method": {"known_error": "On compounds with a large volume per atom in our tests, it missed measured formation enthalpies by 0.06 eV per atom and volumes by 1.7% on average. Its competing phases and elements may have used any of our builds. Put on one zero, their energies agreed within 0.13 meV per atom in nine of ten, but about one magnetic run in fifty ended in another state."}}, "run_times": {"relaxation_and_ground_state": ["The learned potential PET-MAD, first guess at the structure, which DFT may not use (8 atoms): 13 s on 4 vCPUs (AMD EPYC).", "r²SCAN+rVV10 single point, 2 runs (8 atoms): 4 s (25 k-points) and 11 s (32 k-points, spin-polarised) on 4 vCPUs.", "r²SCAN+rVV10 relaxation (8 atoms, 32 k-points, 5 steps): 7 s on 4 vCPUs (AMD EPYC).", "r²SCAN+rVV10 relaxation (8 atoms, 196 k-points, 2 steps): 9 s on 16 vCPUs (Intel Xeon).", "r²SCAN+rVV10 single point with band energies, 2 runs (8 atoms, 32 k-points): 6 s (bands at 19 k-points) and 9 s (bands at 40 k-points) on 4 vCPUs (AMD EPYC).", "r²SCAN+rVV10+SOC single point with band energies (8 atoms, 25 k-points, bands at 8 k-points): 8 s on 16 vCPUs (Intel Xeon).", "Together these used 7.9 vCPU-minutes."]}}